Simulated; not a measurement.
{"formula": "NaSn2F5", "space_group": "P4_2/nbc", "property": "Mössbauer parameters", "of": {"nucleus": "119Sn"}, "method": {"name": "r²SCAN", "program": "dft", "known_error": "In our tests its isomer shifts missed 27 measured ones by 0.12 mm/s on average, and its splittings were typically a quarter off, and too large for tin(II)."}, "notes": ["The parameters are for atoms at rest. Velocities are for the γ ray of 23.87 keV. The splitting has the sign of eQVzz, for the excited level's tabulated quadrupole moment Q of −132 mb (Stone, IAEA, INDC(NDS)-0833, 2021).", "The isomer shift is against CaSnO₃ or SnO₂, from the density at the nucleus by a straight line that is fitted to the measured shifts of 27 sites. How well it ranks similar crystals hasn't been tested.", "Spin–orbit coupling is left out, which can move the gradients at and beside Sn. In our tests it moved some heavy elements' by next to nothing, and Bi's in Bi₂Se₃ by over half.", "The remaining notes are on the crystal's structure and ground state.", "The gap of a halide in r²SCAN is typically 25 to 35% too narrow, by our tests."], "structure": {"origin_choice": 2, "cell": {"a": 9.021, "c": 13.536}, "sites": [["Na", "4a", 0.25, 0.25, 0], ["Na", "4c", 0.25, 0.25, 0.25], ["Sn", "16k", 0.0698, 0.5855, 0.1181], ["F", "8j", 0.5589, 0.5589, 0.25], ["F", "16k", 0.0376, 0.1179, 0.9507], ["F", "16k", 0.0988, 0.1569, 0.3636]], "relaxed_in": "r²SCAN", "starting_structure": "a measured one from the Crystallography Open Database"}, "values": {"sites": {"Sn": {"isomer_shift_mm_per_s": 3.35, "quadrupole_splitting_mm_per_s": 2.1, "Vzz_1e21_V_per_m2": -24.9, "asymmetry": 0.31, "Vzz_axis": "at right angles to c"}}}, "ground_state": {"method": "r²SCAN", "program": "dft", "energy_above_hull_meV_per_atom": 0, "magnetic_order": "none"}, "notes_on_the_results": {"notes": ["By Löwdin's projections, Sn's valence shell holds 1.74 s and 1.15 p electrons, of which the p orbital along the axis of Vzz holds 0.55 electrons, and the two across it 0.30 each on average. These counts move charge from anions to cations, so they compare only between sites with like neighbours, and to about 0.03 electron. In our tests such counts followed large changes of a gradient, but not always those of about 10%. In a few test crystals an s electron was worth about +3.6 mm/s of shift, and a p electron −0.4."]}, "run_times": {"this_property": ["r²SCAN single point with electric field gradients (64 atoms, 36 k-points): 45 s on 16 vCPUs (Intel Xeon).", "r²SCAN single point (64 atoms, 36 k-points): 49 s on 16 vCPUs (Intel Xeon).", "Together these used 25 vCPU-minutes."]}}